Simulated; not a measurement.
{"material": "amorphous SiO₂/largely crystalline HfO₂ with an oxide layer of 75% Ba and 25% Yb", "family": "dipole layers between amorphous silica and largely crystalline hafnia", "design": {"dopant": "Yb", "codopant": "Ba", "share": 75}, "added_cations_1e14_per_cm2": {"Ba": 5.44, "Yb": 1.81}, "method": "Learned potentials made this structure. NEP89 quenched the two films, and PET-MAD relaxed them, and then, with every mass set to 25 u, melted the middle of the stack at 5000 K, held it at 3200 K for 4.5 ps, cooled it to 1400 K in 9 ps and then to 100 K, and relaxed it. r²SCAN in VASP at 420 eV (PAW, Γ point, dipole correction) then relaxed it for up to 12 steps, towards 0.12 eV/Å. Atoms tagged 0 stayed where the potentials put them, and those tagged 2 moved as one body. A threshold shift is the vacuum step of a blank, which is the same stack with a layer of HfO₂, less this stack's. The learned potential is poor for open 4f shells, so it melted Lu in place of Yb, and only the DFT relaxation tells the two apart. There Yb is trivalent, with its 4f electrons held in the core, so their levels are left out of the gap. Our DFT code has no PAW file of Eu, Gd or Yb with 4f in the core, so VASP calculated these cells. The undoped ones are our DFT code's.", "check_against_measurements": "This method missed its check: for six elements, differences between mean shifts were 0.32 V off, where 0.25 was allowed and predicting no change gives 0.44. That supports a large change's direction, and not its size. The other quantities are unchecked. No measured shift was compared for Ba. No measured shift was compared for Yb.", "limits": "There is no silicon channel, gate metal or fixed charge, and the layer was put at the interface by hand. The potentials have no explicit long-range electrostatics. PET-MAD's energies favour large dipoles more than r²SCAN's do, so it probably exaggerates differences between layers. The slab's free faces can set its gap. The melt's height is fixed by an assumed volume for each oxide, which the added thickness mostly repeats.", "note": "This is one small glass. Its step scatters from glass to glass by 0.6 to 1.2 V, depending on the layer, so only the mean of many is a prediction. A state's shares are of its weight inside VASP's PAW spheres, and another division would give other shares.", "zero_of_the_shifts": "The blank only adds HfO₂ to HfO₂, which should shift nothing, yet its vacuum step lies 0.26 ± 0.05 V from that of the stack with no layer, for an unknown cause. So the zero of these shifts is unsure by about that much, and those from the blank were mostly more negative than the measured ones.", "threshold_shift_of_all_cells_V": {"mean": -1.179, "standard_error": 0.086, "cells": 127, "mean_from_the_stack_with_no_layer": -0.911}, "r2SCAN": {"vacuum_step_hafnia_less_silica_eV": 0.638, "slab_gap_eV": 3.4, "highest_filled_state_shares": {"O": 0.9, "Si": 0.0, "Hf": 0.1, "Ba": 0.0, "Yb": 0.0}, "lowest_empty_state_shares": {"O": 0.55, "Si": 0.4, "Hf": 0.0, "Ba": 0.03, "Yb": 0.01}, "threshold_shift_V": -1.372, "largest_force_left_eV_per_angstrom": 0.201, "dopants": {"Ba": {"effective_coordination_number": 5.79, "oxygen_bond_angstrom": 2.742, "share_of_its_oxygens_on_Si": 0.64, "share_of_its_oxygens_on_Hf": 0.57}, "Yb": {"effective_coordination_number": 4.85, "oxygen_bond_angstrom": 2.2, "share_of_its_oxygens_on_Si": 0.67, "share_of_its_oxygens_on_Hf": 0.33}}, "Si_O_Si_bridges": 40, "oxygens_on_one_Si": 16, "O_O_bonds": 0}, "structure_from_the_learned_potentials": {"cell_angstrom": [10.5, 10.5, 30.0], "elements": "O O Si O O O O O O O Si O O O Si Si O O Si Si O O Si Si O O Si O Si Si O Si Si Si Si Si O Si Si O Si O Si O O O O O Si O O O O O O Si O O O O O O O Si O O Si O O O O O O Hf Hf Hf O O O Hf O O O O O Hf O O O Hf Hf Hf O O O Hf O O O O O Hf O O O O O O O Hf O O O O Hf O Hf O O Hf Hf O O O Hf O O O O O Hf O Hf Hf Hf Hf O Hf O O O Hf O Hf Ba Ba O Ba Ba O Ba O O O Yb O O Yb O Ba O", "tags": "10100010110100101111011010000011100011111111101011110000100000100001011122112221211122111112122221211212212122121111121221112222222111121112222111111111111111111", "positions_angstrom": [[8.443, 8.946, 10.198], [10.096, 2.97, 6.306], [1.131, 9.77, 11.453], [10.276, 7.886, 8.429], [8.275, 9.634, 7.786], [0.673, 5.413, 7.548], [8.417, 4.765, 10.674], [6.567, 9.819, 5.641], [1.144, 6.369, 9.993], [8.57, 0.055, 12.178], [7.968, 6.648, 6.655], [6.835, 7.687, 15.669], [10.433, 0.871, 7.85], [6.603, 4.826, 8.647], [6.351, 7.094, 12.278], [10.237, 1.318, 6.296], [8.94, 7.171, 17.25], [5.758, 2.13, 14.449], [2.649, 0.67, 16.188], [1.706, 5.12, 10.843], [8.426, 7.992, 5.799], [0.618, 0.68, 12.119], [8.298, 8.279, 16.131], [3.906, 7.888, 8.205], [2.663, 9.332, 11.767], [9.047, 0.356, 5.671], [1.273, 0.52, 8.681], [5.052, 3.951, 6.825], [8.095, 9.594, 6.173], [8.754, 8.41, 8.738], [6.145, 3.644, 11.078], [4.218, 9.127, 11.169], [3.131, 2.693, 10.003], [2.573, 0.771, 6.142], [4.541, 2.48, 7.276], [5.128, 10.182, 6.306], [3.541, 2.357, 11.49], [9.62, 1.356, 12.212], [8.834, 8.98, 11.798], [7.768, 7.975, 12.466], [6.812, 4.886, 10.294], [5.076, 8.139, 12.198], [2.84, 5.691, 13.77], [2.731, 4.281, 9.905], [2.372, 5.658, 12.193], [2.347, 10.496, 7.577], [3.507, 7.027, 14.335], [4.578, 6.407, 8.056], [9.586, 3.705, 10.331], [9.234, 2.173, 10.808], [6.371, 6.348, 10.826], [9.375, 2.278, 13.461], [7.896, 7.128, 8.224], [5.435, 1.147, 6.988], [3.135, 2.264, 6.48], [9.962, 4.317, 7.268], [2.394, 9.969, 15.161], [4.354, 2.448, 8.883], [2.32, 7.533, 7.966], [6.473, 6.124, 6.298], [8.878, 5.3, 6.545], [1.109, 0.936, 5.461], [4.077, 8.413, 9.712], [0.96, 6.769, 8.441], [9.624, 3.639, 8.715], [4.681, 8.892, 7.191], [5.628, 5.337, 7.448], [1.861, 1.848, 9.402], [3.78, 10.468, 5.382], [10.445, 8.703, 11.911], [0.411, 4.158, 11.131], [0.98, 9.934, 9.829], [5.733, 5.702, 22.607], [6.988, 2.2, 24.189], [1.552, 3.947, 16.139], [5.765, 2.321, 20.526], [8.456, 5.704, 22.794], [5.734, 2.201, 22.607], [5.696, 0.451, 24.564], [3.314, 3.999, 18.767], [5.694, 7.457, 24.563], [9.741, 0.378, 21.018], [5.055, 10.464, 11.092], [4.006, 7.41, 16.953], [0.441, 3.953, 24.555], [9.572, 7.453, 23.082], [6.274, 6.035, 13.47], [7.354, 6.267, 19.575], [4.41, 5.689, 19.055], [5.589, 2.586, 16.387], [8.189, 0.377, 18.572], [6.99, 9.199, 24.189], [6.472, 4.416, 16.127], [3.208, 2.203, 22.803], [5.736, 9.198, 22.605], [9.57, 3.952, 23.081], [0.442, 0.452, 24.556], [2.049, 2.578, 19.468], [8.458, 9.202, 22.795], [4.398, 3.94, 20.949], [6.953, 0.734, 20.185], [4.32, 7.455, 23.093], [9.73, 7.617, 20.87], [8.137, 7.451, 24.612], [2.882, 3.953, 24.615], [4.872, 7.562, 20.783], [5.694, 3.955, 24.564], [4.408, 9.532, 18.989], [8.135, 3.953, 24.607], [1.733, 9.201, 24.189], [9.813, 3.695, 20.866], [0.44, 7.452, 24.556], [6.886, 3.847, 20.178], [7.203, 8.982, 19.275], [5.813, 5.542, 20.522], [7.157, 1.792, 17.438], [0.258, 2.066, 20.423], [0.484, 5.697, 22.599], [1.866, 8.061, 19.34], [1.734, 5.7, 24.188], [6.989, 5.703, 24.188], [1.704, 4.862, 17.896], [4.487, 0.562, 20.996], [9.806, 9.408, 18.848], [9.571, 0.453, 23.083], [3.206, 9.205, 22.803], [2.882, 0.453, 24.618], [3.206, 5.704, 22.802], [0.481, 2.2, 22.601], [8.137, 0.451, 24.61], [4.322, 0.453, 23.094], [9.675, 1.717, 18.685], [0.524, 9.209, 20.441], [8.651, 7.683, 19.178], [5.743, 9.487, 20.518], [4.322, 3.955, 23.092], [3.916, 4.508, 14.036], [3.146, 0.749, 19.22], [4.594, 2.26, 18.859], [0.483, 9.198, 22.601], [8.454, 2.202, 22.795], [1.735, 2.202, 24.187], [2.88, 7.453, 24.616], [3.705, 7.629, 18.855], [1.312, 7.823, 16.089], [4.952, 9.495, 14.762], [8.063, 9.775, 16.82], [8.715, 4.157, 18.359], [6.731, 1.135, 9.893], [1.779, 0.288, 20.534], [9.855, 0.952, 15.626], [2.036, 0.235, 17.646], [1.504, 5.356, 14.685], [1.823, 1.998, 15.713], [4.934, 3.162, 12.832], [3.794, 3.729, 16.836], [9.468, 8.502, 15.049], [5.286, 6.132, 15.57], [10.124, 3.706, 16.126], [8.596, 4.713, 14.344], [4.236, 0.934, 16.413]]}, "structure_after_r2SCAN": {"cell_angstrom": [10.5, 10.5, 30.0], "elements": "O O Si O O O O O O O Si O O O Si Si O O Si Si O O Si Si O O Si O Si Si O Si Si Si Si Si O Si Si O Si O Si O O O O O Si O O O O O O Si O O O O O O O Si O O Si O O O O O O Hf Hf Hf O O O Hf O O O O O Hf O O O Hf Hf Hf O O O Hf O O O O O Hf O O O O O O O Hf O O O O Hf O Hf O O Hf Hf O O O Hf O O O O O Hf O Hf Hf Hf Hf O Hf O O O Hf O Hf Ba Ba O Ba Ba O Ba O O O Yb O O Yb O Ba O", "tags": "10100010110100101111011010000011100011111111101011110000100000100001011122112221211122111112122221211212212122121111121221112222222111121112222111111111111111111", "positions_angstrom": [[8.356, 8.843, 10.209], [10.096, 2.97, 6.306], [0.981, 9.677, 11.428], [10.276, 7.886, 8.429], [8.275, 9.634, 7.786], [0.673, 5.413, 7.548], [8.435, 4.767, 10.663], [6.567, 9.819, 5.641], [1.101, 6.362, 9.991], [8.422, 0.006, 12.107], [7.968, 6.648, 6.655], [6.491, 7.889, 15.311], [10.433, 0.871, 7.85], [6.603, 4.826, 8.647], [6.206, 7.01, 12.204], [10.237, 1.318, 6.296], [8.534, 7.365, 16.925], [5.842, 2.769, 14.337], [2.458, 0.947, 15.774], [1.668, 5.094, 10.801], [8.426, 7.992, 5.799], [0.494, 0.594, 12.091], [7.924, 8.516, 15.853], [3.906, 7.888, 8.205], [2.478, 9.143, 11.734], [9.047, 0.356, 5.671], [1.273, 0.52, 8.681], [5.052, 3.951, 6.825], [8.095, 9.594, 6.173], [8.754, 8.41, 8.738], [6.14, 3.715, 11.059], [4.047, 9.036, 11.206], [3.139, 2.725, 10.004], [2.573, 0.771, 6.142], [4.541, 2.48, 7.276], [5.128, 10.182, 6.306], [3.651, 2.524, 11.483], [9.508, 1.279, 12.194], [8.684, 8.905, 11.824], [7.584, 7.911, 12.475], [6.845, 4.912, 10.262], [4.889, 7.955, 12.108], [2.578, 5.922, 13.728], [2.68, 4.286, 9.823], [2.398, 5.63, 12.119], [2.347, 10.496, 7.577], [3.256, 7.289, 14.165], [4.578, 6.407, 8.056], [9.569, 3.662, 10.332], [9.172, 2.142, 10.793], [6.382, 6.386, 10.709], [9.215, 2.193, 13.432], [7.896, 7.128, 8.224], [5.435, 1.147, 6.988], [3.135, 2.264, 6.48], [9.962, 4.317, 7.268], [2.158, 10.194, 14.816], [4.354, 2.448, 8.883], [2.32, 7.533, 7.966], [6.473, 6.124, 6.298], [8.878, 5.3, 6.545], [1.109, 0.936, 5.461], [4.059, 8.514, 9.669], [0.96, 6.769, 8.441], [9.624, 3.639, 8.715], [4.681, 8.892, 7.191], [5.628, 5.337, 7.448], [1.899, 1.809, 9.445], [3.78, 10.468, 5.382], [10.299, 8.616, 11.895], [0.41, 4.102, 11.115], [0.92, 9.918, 9.803], [5.281, 5.808, 22.318], [6.535, 2.306, 23.899], [1.325, 4.168, 15.906], [5.352, 2.444, 20.261], [8.004, 5.81, 22.504], [5.281, 2.307, 22.317], [5.243, 0.557, 24.274], [2.892, 4.122, 18.618], [5.242, 7.563, 24.274], [9.262, 0.479, 20.711], [4.829, 10.394, 11.432], [3.644, 7.555, 16.793], [-0.011, 4.059, 24.266], [9.12, 7.558, 22.792], [5.966, 5.812, 13.258], [6.902, 6.423, 19.27], [3.973, 5.823, 18.841], [5.292, 2.86, 16.309], [7.8, 0.502, 18.405], [6.538, 9.305, 23.899], [6.107, 4.716, 16.272], [2.756, 2.309, 22.513], [5.284, 9.304, 22.316], [9.118, 4.058, 22.791], [-0.011, 0.558, 24.266], [1.642, 2.678, 19.28], [8.005, 9.308, 22.505], [3.964, 4.044, 20.667], [6.503, 0.856, 19.95], [3.868, 7.561, 22.804], [9.272, 7.726, 20.566], [7.685, 7.557, 24.322], [2.43, 4.059, 24.326], [4.438, 7.69, 20.525], [5.242, 4.061, 24.274], [3.981, 9.645, 18.754], [7.683, 4.059, 24.318], [1.28, 9.307, 23.899], [9.381, 3.782, 20.593], [-0.012, 7.558, 24.266], [6.459, 3.987, 19.953], [6.825, 9.124, 19.081], [5.398, 5.668, 20.25], [6.787, 2.014, 17.348], [-0.152, 2.161, 20.174], [0.032, 5.802, 22.31], [1.422, 8.206, 19.066], [1.282, 5.806, 23.898], [6.537, 5.808, 23.899], [1.358, 5.025, 17.705], [4.051, 0.688, 20.727], [9.412, 9.516, 18.547], [9.119, 0.559, 22.793], [2.753, 9.311, 22.513], [2.429, 0.559, 24.328], [2.754, 5.81, 22.512], [0.028, 2.306, 22.311], [7.685, 0.557, 24.321], [3.87, 0.559, 22.805], [9.328, 1.812, 18.415], [0.062, 9.309, 20.176], [8.221, 7.805, 18.866], [5.321, 9.615, 20.259], [3.87, 4.061, 22.802], [3.582, 4.753, 14.236], [2.734, 0.867, 19.003], [4.18, 2.34, 18.604], [0.03, 9.304, 22.311], [8.002, 2.308, 22.505], [1.282, 2.308, 23.898], [2.428, 7.559, 24.327], [3.269, 7.75, 18.676], [0.998, 8.124, 15.858], [4.724, 9.73, 14.386], [7.602, 9.956, 16.626], [8.369, 4.296, 18.188], [6.463, 1.195, 10.265], [1.306, 0.378, 20.229], [9.749, 1.062, 15.711], [1.853, 0.532, 17.251], [1.164, 5.664, 14.522], [1.618, 2.265, 15.308], [4.835, 3.741, 12.842], [3.414, 3.839, 16.722], [9.112, 8.864, 14.817], [4.951, 6.353, 15.526], [9.914, 3.8, 15.976], [8.137, 4.443, 14.317], [4.056, 1.225, 15.861]]}, "run_times": ["melt and quench of 2 cells with the learned potential PET-MAD, 64 runs (161 atoms): 2,278 to 5,481 s each on 4 vCPUs (AMD EPYC, Intel Xeon).", "r²SCAN relaxation in VASP, 127 runs (161 atoms): 1,347 to 9,140 s each on 16 vCPUs (AMD EPYC, Intel Xeon).", "HSE06 single point in VASP, 4 runs (161 atoms): 1,898 to 2,344 s each on 16 vCPUs (AMD EPYC)."]}